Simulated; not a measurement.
{"formula": "ZrNi2Al3", "space_group": "P6/mmm", "property": "electric field gradients and quadrupole couplings", "method": {"name": "r²SCAN", "program": "our DFT code", "known_error": "In our tests on 74 crystals, 83 quadrupole couplings of various elements lay typically 10% from the measured ones, and within 25% four times in five, though small ones can be far off."}, "notes": ["The gradients are for atoms at rest. Vzz is the tensor's principal value of largest size. A coupling is the size of eQVzz/h, for the isotope's tabulated quadrupole moment Q (Stone, IAEA, INDC(NDS)-0833, 2021).", "The gradient at Ni is less sure than the known error says. In our repeats of gradients over 0.3 × 10²¹ V/m² that passed our other checks, our DFT code's and VASP's sizes differed by over a quarter at 17 of 48 sites of Ni and 12 of 44 of Ir, against 4% of all others."], "caution": "Some of these results are doubtful; see the notes after them.", "structure": {"cell": {"a": 5.085, "c": 3.905}, "sites": [["Zr", "1a", 0, 0, 0], ["Ni", "2c", "1/3", "2/3", 0], ["Al", "3g", 0.5, 0, 0.5]], "relaxed_in": "r²SCAN", "starting_structure": "a calculated one from the Alexandria database"}, "values": {"sites": {"Zr": {"Vzz_1e21_V_per_m2": 6.33, "asymmetry": 0.0, "isotope": "91Zr", "quadrupole_coupling_size_MHz": 26.9, "highest_NQR_line_MHz": 8.08}, "Ni": {"Vzz_1e21_V_per_m2": -1.34, "asymmetry": 0.0, "isotope": "61Ni", "quadrupole_coupling_size_MHz": 5.24, "highest_NQR_line_MHz": 2.62}, "Al": {"Vzz_1e21_V_per_m2": 1.86, "asymmetry": 0.7, "Vzz_axis": "at right angles to c", "isotope": "27Al", "quadrupole_coupling_size_MHz": 6.58, "highest_NQR_line_MHz": 1.83}}}, "ground_state": {"method": "r²SCAN", "program": "our DFT code", "energy_above_hull_meV_per_atom": 56, "magnetic_order": "none"}, "notes_on_the_results": {"notes": ["By Löwdin's projections, Al's p orbital along the axis of Vzz holds 0.83 electrons, and the two across it 0.87 each on average. These counts move charge from anions to cations, so they compare only between sites with like neighbours, and to about 0.03 electron. In our tests an imbalance of under 0.2 electron followed the gradient poorly.", "At Zr and Ni, a coarser mesh of k-points may change the gradient by up to a quarter, or by 0.04 × 10²¹ V/m² where it is small."]}, "run_times": {"this_property": ["Our DFT code, r²SCAN single point with electric field gradients, 2 runs (6 atoms): 16 s (2,704 k-points) and 23 s (5,376 k-points) on 4 vCPUs (AMD EPYC).", "Our DFT code, r²SCAN single point (6 atoms, 1,300 k-points): 11 s on 4 vCPUs (AMD EPYC).", "Together these used 3.3 vCPU-minutes."]}}